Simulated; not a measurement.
{"formula": "C8H14O4", "space_group": "P2_1/c", "property": "electric field gradients and quadrupole couplings", "method": {"name": "r²SCAN+rVV10", "program": "dft", "known_error": "In our tests on 74 crystals, 83 quadrupole couplings of various elements lay typically 10% from the measured ones, and within 25% four times in five, though small ones can be far off."}, "notes": ["The gradients are for atoms at rest. Vzz is the tensor's principal value of largest size. A coupling is the size of eQVzz/h, for the isotope's tabulated quadrupole moment Q (Stone, IAEA, INDC(NDS)-0833, 2021). A site's number counts its element's sites in the structure's order.", "Our tests had no ²H. Where water or a CH₃, NH₃ or NH₄ group turns, a measured coupling is an average, and can be far smaller.", "The remaining notes are on the crystal's structure and ground state.", "In a crystal of molecules, the gap in r²SCAN+rVV10 was typically 35 to 45% narrower than by G₀W₀ in our tests."], "caution": "Some of these results are doubtful; see the notes after them.", "values": {"sites": {"C1": {"Vzz_1e21_V_per_m2": -0.4, "asymmetry": 0.53}, "C2": {"Vzz_1e21_V_per_m2": 0.63, "asymmetry": 0.76}, "C3": {"Vzz_1e21_V_per_m2": 0.82, "asymmetry": 0.21}, "C4": {"Vzz_1e21_V_per_m2": 4.22, "asymmetry": 0.84}, "H1": {"Vzz_1e21_V_per_m2": 2.72, "asymmetry": 0.03, "isotope": "2H", "quadrupole_coupling_size_MHz": 0.188, "highest_NQR_line_MHz": 0.143}, "H2": {"Vzz_1e21_V_per_m2": 2.74, "asymmetry": 0.03, "isotope": "2H", "quadrupole_coupling_size_MHz": 0.189, "highest_NQR_line_MHz": 0.143}, "H3": {"Vzz_1e21_V_per_m2": 2.74, "asymmetry": 0.03, "isotope": "2H", "quadrupole_coupling_size_MHz": 0.189, "highest_NQR_line_MHz": 0.143}, "H4": {"Vzz_1e21_V_per_m2": 2.76, "asymmetry": 0.02, "isotope": "2H", "quadrupole_coupling_size_MHz": 0.191, "highest_NQR_line_MHz": 0.144}, "H5": {"Vzz_1e21_V_per_m2": 2.71, "asymmetry": 0.04, "isotope": "2H", "quadrupole_coupling_size_MHz": 0.188, "highest_NQR_line_MHz": 0.142}, "H6": {"Vzz_1e21_V_per_m2": 2.73, "asymmetry": 0.05, "isotope": "2H", "quadrupole_coupling_size_MHz": 0.189, "highest_NQR_line_MHz": 0.144}, "H7": {"Vzz_1e21_V_per_m2": 2.2, "asymmetry": 0.16, "isotope": "2H", "quadrupole_coupling_size_MHz": 0.152, "highest_NQR_line_MHz": 0.12}, "O1": {"Vzz_1e21_V_per_m2": -13.0, "asymmetry": 0.32, "Vzz_axis": "at 87° to its shortest bond (to C)", "isotope": "17O", "quadrupole_coupling_size_MHz": 8.02, "highest_NQR_line_MHz": 2.36}, "O2": {"Vzz_1e21_V_per_m2": 12.5, "asymmetry": 0.16, "Vzz_axis": "at 45° to the line to its nearest atom, an H", "isotope": "17O", "quadrupole_coupling_size_MHz": 7.71, "highest_NQR_line_MHz": 2.3}}}, "structure": {"cell": {"a": 8.53, "b": 5.03, "c": 9.587, "beta": 93.22}, "sites": [["C", "4e", 0.0712, 0.0832, 0.0229], ["C", "4e", 0.1417, 0.0073, 0.1668], ["C", "4e", 0.2804, 0.183, 0.2103], ["C", "4e", 0.3713, 0.0968, 0.3404], ["H", "4e", 0.0386, 0.2058, 0.5219], ["H", "4e", 0.0528, 0.0196, 0.2447], ["H", "4e", 0.1614, 0.0586, 0.947], ["H", "4e", 0.1804, 0.7001, 0.6653], ["H", "4e", 0.2448, 0.1101, 0.7256], ["H", "4e", 0.3648, 0.1896, 0.1285], ["H", "4e", 0.4446, 0.6837, 0.0411], ["O", "4e", 0.3365, 0.5972, 0.9105], ["O", "4e", 0.4927, 0.2493, 0.8729]], "relaxed_in": "r²SCAN+rVV10", "starting_structure": "a measured one from the Crystallography Open Database"}, "ground_state": {"method": "r²SCAN+rVV10", "program": "dft", "energy_above_hull_meV_per_atom": 88, "magnetic_order": "none"}, "notes_on_the_results": {"notes": ["By Löwdin's projections, O1's p orbital along the axis of Vzz holds 1.80 electrons, and the two across it 1.49 each on average; O2's p orbital along the axis of Vzz holds 1.37 electrons, and the two across it 1.73 each on average. These counts move charge from anions to cations, so they compare only between sites with like neighbours, and to about 0.03 electron. In our tests such counts followed large changes of a gradient, but not always those of about 10%.", "Where the asymmetry is near 1, Vzz's sign and axis say little.", "The remaining notes are on the crystal's structure and ground state.", "Its volume ends 6% smaller than in the measured structure from which it began. The calculation leaves out thermal and zero-point expansion."]}, "run_times": {"this_property": ["r²SCAN+rVV10 single point with electric field gradients (52 atoms, 96 k-points): 22 s on 16 vCPUs (Intel Xeon).", "r²SCAN+rVV10 single point (52 atoms, 96 k-points): 21 s on 16 vCPUs (Intel Xeon).", "Together these used 11 vCPU-minutes."]}}